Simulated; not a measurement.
{"formula": "Ca3Si2O7", "space_group": "P2_1/c", "property": "electric field gradients and quadrupole couplings", "method": {"name": "r²SCAN", "program": "dft", "known_error": "In our tests on 74 crystals, 83 quadrupole couplings of various elements lay typically 10% from the measured ones, and within 25% four times in five, though small ones can be far off."}, "notes": ["The gradients are for atoms at rest. Vzz is the tensor's principal value of largest size. A coupling is the size of eQVzz/h, for the isotope's tabulated quadrupole moment Q (Stone, IAEA, INDC(NDS)-0833, 2021). A site's number counts its element's sites in the structure's order.", "The remaining notes are on the crystal's structure and ground state.", "The gap in r²SCAN is typically 20 to 30% too narrow, by our tests."], "caution": "Some of these results are doubtful; see the notes after them.", "values": {"sites": {"Ca1": {"Vzz_1e21_V_per_m2": 3.26, "asymmetry": 0.23, "isotope": "43Ca", "quadrupole_coupling_size_MHz": 3.22, "highest_NQR_line_MHz": 0.686}, "Ca2": {"Vzz_1e21_V_per_m2": 1.8, "asymmetry": 0.11, "isotope": "43Ca", "quadrupole_coupling_size_MHz": 1.78, "highest_NQR_line_MHz": 0.381}, "Ca3": {"Vzz_1e21_V_per_m2": 4.43, "asymmetry": 0.92, "isotope": "43Ca", "quadrupole_coupling_size_MHz": 4.37, "highest_NQR_line_MHz": 0.853}, "Si1": {"Vzz_1e21_V_per_m2": 2.96, "asymmetry": 0.24}, "Si2": {"Vzz_1e21_V_per_m2": 4.1, "asymmetry": 0.36}, "O1": {"Vzz_1e21_V_per_m2": 3.92, "asymmetry": 0.05, "Vzz_axis": "towards a neighbouring Si", "isotope": "17O", "quadrupole_coupling_size_MHz": 2.42, "highest_NQR_line_MHz": 0.727}, "O2": {"Vzz_1e21_V_per_m2": 3.49, "asymmetry": 0.45, "Vzz_axis": "towards a neighbouring Si", "isotope": "17O", "quadrupole_coupling_size_MHz": 2.16, "highest_NQR_line_MHz": 0.626}, "O3": {"Vzz_1e21_V_per_m2": 3.74, "asymmetry": 0.37, "Vzz_axis": "towards a neighbouring Si", "isotope": "17O", "quadrupole_coupling_size_MHz": 2.31, "highest_NQR_line_MHz": 0.677}, "O4": {"Vzz_1e21_V_per_m2": 6.24, "asymmetry": 0.39, "Vzz_axis": "at 22° to its shortest bond (to Si)", "isotope": "17O", "quadrupole_coupling_size_MHz": 3.86, "highest_NQR_line_MHz": 1.13}, "O5": {"Vzz_1e21_V_per_m2": 4.09, "asymmetry": 0.32, "Vzz_axis": "towards a neighbouring Si", "isotope": "17O", "quadrupole_coupling_size_MHz": 2.53, "highest_NQR_line_MHz": 0.744}, "O6": {"Vzz_1e21_V_per_m2": 3.93, "asymmetry": 0.13, "Vzz_axis": "at 14° to its shortest bond (to Si)", "isotope": "17O", "quadrupole_coupling_size_MHz": 2.44, "highest_NQR_line_MHz": 0.728}, "O7": {"Vzz_1e21_V_per_m2": 3.35, "asymmetry": 0.34, "Vzz_axis": "towards a neighbouring Si", "isotope": "17O", "quadrupole_coupling_size_MHz": 2.08, "highest_NQR_line_MHz": 0.61}}}, "structure": {"cell": {"a": 7.859, "b": 8.89, "c": 10.56, "beta": 119.5}, "sites": [["Ca", "4e", 0.2094, 0.0751, 0.1684], ["Ca", "4e", 0.285, 0.0929, 0.8411], ["Ca", "4e", 0.2896, 0.5587, 0.0089], ["Si", "4e", 0.0161, 0.2156, 0.4102], ["Si", "4e", 0.4324, 0.734, 0.296], ["O", "4e", 0.0266, 0.1036, 0.9015], ["O", "4e", 0.0671, 0.163, 0.5729], ["O", "4e", 0.1568, 0.1415, 0.3569], ["O", "4e", 0.21, 0.6542, 0.2029], ["O", "4e", 0.4213, 0.6021, 0.857], ["O", "4e", 0.451, 0.1021, 0.089], ["O", "4e", 0.4924, 0.2391, 0.3217]], "relaxed_in": "r²SCAN", "starting_structure": "a measured one from the Crystallography Open Database"}, "ground_state": {"method": "r²SCAN", "program": "dft", "energy_above_hull_meV_per_atom": 5, "magnetic_order": "none"}, "notes_on_the_results": {"notes": ["By Löwdin's projections, O4's p orbital along the axis of Vzz holds 1.61 electrons, and the two across it 1.78 each on average; O5's p orbital along the axis of Vzz holds 1.64 electrons, and the two across it 1.75 each on average; O6's p orbital along the axis of Vzz holds 1.65 electrons, and the two across it 1.75 each on average. These counts move charge from anions to cations, so they compare only between sites with like neighbours, and to about 0.03 electron. So small an imbalance says little about the gradient.", "Where the asymmetry is near 1, Vzz's sign and axis say little."]}, "run_times": {"this_property": ["r²SCAN single point with electric field gradients (48 atoms, 60 k-points): 23 s on 16 vCPUs (Intel Xeon).", "r²SCAN single point (48 atoms, 60 k-points): 28 s on 16 vCPUs (AMD EPYC).", "Together these used 14 vCPU-minutes."]}}